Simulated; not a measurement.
{"formula": "NiCr2S4", "space_group": "C2/m", "property": "refractive index and optical absorption", "method": {"name": "r²SCAN by independent particles, moved to HSE06's gap, without excitons, local fields, phonons or spin–orbit coupling", "program": "dft", "known_error": "We have no test on magnets, and in our tests on 54 other crystals with direct gaps over 1.2 eV, it missed the refractive index measured below the gap by 3% on average."}, "notes": ["HSE06 can open a false gap in a magnetic chalcogenide, pnictide or intermetallic compound of V, Cr, Fe, Co or Ni that is really a metal, or make a real gap far too wide: in one of our tests three times the measured one.", "The onsets share the error of HSE06's gap. In our tests on 44 magnetic insulators of 3d metals, HSE06 missed the measured gap, mostly an edge of absorption, by 0.7 eV on average, and was usually too wide.", "The remaining notes are on the crystal's structure and ground state.", "A real form can lie above another if it is made at high pressure or temperature. DFT can also misrank two forms, as r²SCAN puts rutile above anatase, and hcp Co above bcc.", "r²SCAN's large moments can open a gap in a chalcogenide or pnictide of Fe, Co or Ni that is really a metal, as FeSe is, though a real gap may also be over twice as wide.", "r²SCAN can choose the wrong magnetic order, or give one to a crystal that really has none."], "caution": "Some of these results are doubtful; see the notes after them.", "values": {"refractive_index_at_long_wavelengths": 3.41, "electronic_permittivity": 11.6, "refractive_index_at_589_nm": 3.88, "refractive_index_at_589_nm_by_polarisation": {"along b": 3.47, "at 56° from c": 3.98, "at 29° from a": 4.18}, "birefringence_at_long_wavelengths": 0.238, "birefringence_at_589_nm": 0.708, "abbe_number": null, "onset_of_direct_absorption_at_1_per_μm_eV": 1.65, "onset_above_band_gap_eV": 0.07, "onset_of_direct_absorption_at_10_per_μm_eV": 1.71, "direct_absorption_at_589_nm_per_μm": 25, "efficiency_of_an_ideal_solar_cell_0.5_μm_thick_by_direct_absorption_percent": 28.4}, "structure": {"cell": {"a": 12.469, "b": 3.445, "c": 5.898, "beta": 117}, "sites": [["Ni", "2a", 0, 0, 0], ["Cr", "4i", 0.262, 0, 0.2818], ["S", "4i", 0.1208, 0, 0.4474], ["S", "4i", 0.3656, 0, 0.0214]], "relaxed_in": "r²SCAN", "starting_structure": "a calculated one from the Materials Project"}, "ground_state": {"method": "r²SCAN", "program": "dft", "energy_above_hull_meV_per_atom": 10, "magnetic_order": "antiferromagnetic"}, "notes_on_the_results": {"notes": ["Every transition is moved up by 0.91 eV, which makes the least direct gap 1.64 eV, as in HSE06. The band gap in HSE06 is 1.58 eV, and without phonons nothing is absorbed between the two.", "The transition across r²SCAN's least direct gap is forbidden or nearly so: its Kane energy 2|p|²/m is under 0.01 eV. The first transition at that point whose mean Kane energy is 1 eV or more lies 0.35 eV higher. But absorption is strong just above that gap, so the transition across the least direct gap doesn't describe the edge.", "The polarisations' onsets lie close together: their spread, from where one reaches 1 per μm to where all do, is 0.02 eV.", "Up to 9 eV, the mean ε₂, smoothed, has peaks of 11 at 2.4 eV, 11 at 4.0 eV and 11 at 4.7 eV.", "Light of 589 nm lies above the direct gap, so the index there is the real part of a complex one, which we haven't tested and which can change fast with the wavelength. The mean index doesn't rise from 656 nm to 486, where it is 4.23 and 3.33, so it has no Abbe number.", "Sunlight (AM1.5G) offers 26.1 mA/cm² above the band gap of 1.58 eV, of which a film 500 nm thick on a mirror, with no reflection at its front, absorbs 24.0 by direct transitions. With only the radiative loss of a perfect absorber with that gap, a film's efficiency would be 28.4%. That is as uncertain as the absorption near the edge.", "The shift exceeds the gap that it corrects, so the strength of the absorption near the edge is uncertain. Where that absorption is strong, the index is uncertain too, even at long wavelengths. In a magnet one shift for all transitions is crude, and those within an ion's own shell, which colour many such crystals, are missing.", "The remaining notes are on the crystal's structure and ground state.", "The crystal lies 10 meV per atom above another structure of this formula, one from our own calculations in space group I4_1md.", "Against the structure on which the magnetic orders were first compared, the lowest one's relaxation strains the crystal by up to 1.7% and shifts atoms by up to 0.06 Å."]}, "run_times": {"this_property": ["HSE06 single point with band energies (14 atoms, 36 k-points, bands at 5 k-points, spin-polarised): 39 s on 16 vCPUs (AMD EPYC).", "r²SCAN single point with independent-particle optics, 2 runs (14 atoms, 216 k-points, spin-polarised): 22 s (1 k-point for the optics, 49 empty bands) and 9.8 min (77 empty bands) on 16 vCPUs (AMD EPYC).", "Together these used 2.9 vCPU-hours."]}}